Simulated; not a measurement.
{"material": "RuAl(110) on YB₂(10−11) (aluminium diboride structure)", "family": "metal films on borides", "design": {"metal": "RuAl(110)", "substrate": "YB2(10-11)"}, "interface": "RuAl(110) on YB₂(10−11) (aluminium diboride structure)", "metal_structure": "caesium chloride", "model": "A clean film on a clean face, at 0 K. It is strained to a common cell with at least six of its atoms to a layer, and never to a smaller one or a multiple of that, even where the two lattices match, so it usually meets the face at many different sites. The work of adhesion is the work to part them, or twice the metal's surface energy if that is less. The contact angle follows from it by the Young–Dupré equation.", "method": "r²SCAN+rVV10 with PAW at 450 eV, in the DFT code. The learned potential PET-MAD searched for the face's reconstruction and the film's placing, and DFT relaxed the lowest that it found, with the ceramic's lower half held and the film's outer layers rigid. There is no dipole correction. Each material's crystal and surface energy, and an insulator's band edges, were calculated once beforehand, and aren't among this design's timed runs.", "check_against_measurements": {"summary": "The work of adhesion was compared with published wetting, mostly read at second hand (Samsonov 1973, Passerone 2006 and 2007, and others). Nearly all is of liquid drops, whose works were divided by 0.78, the median ratio of the liquids' measured tensions to the calculated surface energies. On 18 pairs, changes were 1.21 J/m² off, against 1.36 for predicting none. All 18 were calculated to wet fully, though 13 were measured at over 90°, perhaps on oxidised faces. Each value is then twice the metal's surface energy, whatever the substrate. With one disputed pair, Cu on TiB₂, the method is no better than predicting no change. The height is unchecked. Those pairs are all on TiB₂, ZrB₂ and HfB₂, so the other borides are unchecked, as are films of Sb, Bi and compounds.", "properties": {"work of adhesion": {"bar": "missed, with an error in a change of 1.21 J/m² where at most 0.45 was allowed, and 55% of signs right where 80% were needed", "least_change_taken_as_resolved": "1.3 J/m²"}}}, "known_limit": "The work to part is the strained film's, while the metal's surface energy is the unstrained one. The contact angle, the cap on the work of adhesion and any interface energy therefore mix the two, and may be biased where the strain changes the film's area by over 5%, as it does in this cell. The size of that bias wasn't calculated.", "warnings": ["The film is perfectly ordered, and none of its elements is let gather at a face. Its contact angle is only formal."], "work_of_adhesion_J_per_m2": 3.35, "work_to_part_J_per_m2": 3.35, "work_to_part_before_sides_relax_J_per_m2": 4.31, "work_to_part_by_PET_MAD_J_per_m2": 3.12, "given_back_as_sides_relax_J_per_m2": {"film": 0.44, "ceramic": 0.52}, "contact_angle_degrees": 76, "metal_surface_energy_J_per_m2": 2.7, "ceramic_surface_energy_mean_of_both_faces_J_per_m2": 2.04, "first_layer_above_highest_ceramic_atom_angstrom": 1.92, "first_layer_to_nearest_ceramic_atom": {"Al–B": {"least_angstrom": 2.4, "mean_angstrom": 2.71, "film_atoms": 4, "film_atoms_near_the_least": 3, "near_means_within_angstrom": 0.35}, "Al–Y": {"least_angstrom": 2.8, "mean_angstrom": 2.97, "film_atoms": 4, "film_atoms_near_the_least": 4, "near_means_within_angstrom": 0.35}, "Ru–B": {"least_angstrom": 2.15, "mean_angstrom": 2.35, "film_atoms": 4, "film_atoms_near_the_least": 3, "near_means_within_angstrom": 0.35}, "Ru–Y": {"least_angstrom": 2.66, "mean_angstrom": 2.8, "film_atoms": 4, "film_atoms_near_the_least": 4, "near_means_within_angstrom": 0.35}}, "in_the_top_angstrom_of_a_cell_of_the_bare_face": "1 Y and 2 B", "area_angstrom2": 47.4, "film_principal_strains": [-0.0132, -0.0416], "angle_as_laid_between_film_shortest_in_plane_bond_and_face_shortest_repeat_degrees": 0.0, "k_mesh": [5, 3, 1], "crystals": ["YB₂ is indexed in P6/mmm, with a = 3.294 Å, c = 3.857 Å, as DFT relaxed it. It started from the Crystallography Open Database's entry 1510853, which PET-MAD relaxed first.", "RuAl is indexed in Pm-3m, with a = 2.977 Å, as DFT relaxed it. It started from the Crystallography Open Database's entry 1527371, which PET-MAD relaxed first."], "structure_relaxed_by_PET_MAD": {"cell_angstrom": [[-4.003, 3.116, 0.0], [-7.212, -6.232, 0.0], [0.0, 0.0, 26.821]], "elements": ["B", "B", "B", "Y", "Y", "Y", "B", "B", "B", "B", "B", "B", "Y", "Y", "Y", "B", "B", "B", "B", "B", "B", "Y", "Y", "Y", "B", "B", "B", "B", "B", "B", "Y", "Y", "Y", "B", "B", "B", "Al", "Al", "Al", "Al", "Ru", "Ru", "Ru", "Ru", "Al", "Al", "Al", "Al", "Ru", "Ru", "Ru", "Ru", "Al", "Al", "Al", "Al", "Ru", "Ru", "Ru", "Ru", "Al", "Al", "Al", "Al", "Ru", "Ru", "Ru", "Ru"], "positions_angstrom": [[-5.499, -3.338, 5.525], [-10.572, -3.338, 5.525], [-4.429, -0.222, 5.525], [-6.968, -1.092, 5.5], [-8.038, -4.208, 5.5], [-1.896, -1.092, 5.5], [-9.513, -1.96, 6.014], [-3.371, 1.156, 6.014], [-4.441, -1.96, 6.014], [-8.348, -2.36, 7.512], [-2.205, 0.756, 7.512], [-3.275, -2.36, 7.512], [-5.883, -3.206, 7.958], [-10.956, -3.206, 7.958], [-4.813, -0.09, 7.958], [-7.332, -0.966, 8.277], [-8.402, -4.082, 8.277], [-2.26, -0.966, 8.277], [-6.257, -1.327, 9.845], [-7.344, -4.445, 9.796], [-5.189, 1.778, 9.844], [-8.794, -2.197, 10.183], [-2.665, 0.898, 10.238], [-3.73, -2.197, 10.265], [-6.282, -3.066, 10.581], [-0.136, 0.036, 10.562], [-5.217, 0.062, 10.655], [-5.199, -3.495, 12.129], [-10.261, -3.409, 12.019], [-4.124, -0.326, 12.279], [-6.622, -1.244, 12.512], [-7.701, -4.314, 12.427], [-1.584, -1.176, 12.526], [-9.299, -2.068, 12.739], [-3.081, 1.218, 12.936], [-4.178, -2.246, 12.98], [-13.416, -3.855, 15.224], [-12.214, -7.65, 15.04], [-15.044, -8.545, 14.973], [-10.598, -3.011, 14.777], [-8.694, -4.705, 14.872], [-11.386, -5.406, 14.73], [-14.236, -6.083, 14.901], [-16.91, -6.845, 14.419], [-10.018, -4.992, 17.068], [-12.813, -5.764, 17.091], [-15.648, -6.56, 17.033], [-18.416, -7.314, 17.011], [-11.971, -3.425, 17.096], [-14.845, -4.213, 17.145], [-13.63, -8.104, 17.052], [-16.44, -8.879, 16.995], [-13.422, -3.82, 19.216], [-12.222, -7.716, 19.216], [-15.026, -8.494, 19.216], [-10.618, -3.042, 19.216], [-8.616, -4.6, 19.216], [-11.42, -5.378, 19.216], [-14.224, -6.158, 19.216], [-17.028, -6.936, 19.216], [-10.018, -4.989, 21.321], [-12.822, -5.768, 21.321], [-15.626, -6.547, 21.321], [-18.429, -7.326, 21.321], [-12.02, -3.431, 21.321], [-14.823, -4.21, 21.321], [-13.624, -8.105, 21.321], [-16.428, -8.884, 21.321]]}, "structure_relaxed_by_DFT": {"cell_angstrom": [[-4.003, 3.116, 0.0], [-7.212, -6.232, 0.0], [0.0, 0.0, 26.821]], "elements": ["B", "B", "B", "Y", "Y", "Y", "B", "B", "B", "B", "B", "B", "Y", "Y", "Y", "B", "B", "B", "B", "B", "B", "Y", "Y", "Y", "B", "B", "B", "B", "B", "B", "Y", "Y", "Y", "B", "B", "B", "Al", "Al", "Al", "Al", "Ru", "Ru", "Ru", "Ru", "Al", "Al", "Al", "Al", "Ru", "Ru", "Ru", "Ru", "Al", "Al", "Al", "Al", "Ru", "Ru", "Ru", "Ru", "Al", "Al", "Al", "Al", "Ru", "Ru", "Ru", "Ru"], "positions_angstrom": [[-5.499, -3.338, 5.525], [-10.572, -3.338, 5.525], [-4.429, -0.222, 5.525], [-6.968, -1.092, 5.5], [-8.038, -4.208, 5.5], [-1.896, -1.092, 5.5], [-9.513, -1.96, 6.014], [-3.371, 1.156, 6.014], [-4.441, -1.96, 6.014], [-8.348, -2.36, 7.512], [-2.205, 0.756, 7.512], [-3.275, -2.36, 7.512], [-5.883, -3.206, 7.958], [-10.956, -3.206, 7.958], [-4.813, -0.09, 7.958], [-7.332, -0.966, 8.277], [-8.402, -4.082, 8.277], [-2.26, -0.966, 8.277], [-6.275, -1.326, 9.813], [-7.359, -4.446, 9.781], [-5.217, 1.788, 9.824], [-8.811, -2.198, 10.165], [-2.681, 0.903, 10.2], [-3.754, -2.192, 10.225], [-6.304, -3.066, 10.553], [-0.154, 0.042, 10.551], [-5.235, 0.066, 10.605], [-5.208, -3.489, 12.096], [-10.292, -3.419, 11.989], [-4.136, -0.317, 12.222], [-6.621, -1.252, 12.47], [-7.708, -4.302, 12.419], [-1.614, -1.18, 12.492], [-9.296, -2.071, 12.715], [-3.093, 1.167, 12.823], [-4.182, -2.238, 12.905], [-13.378, -3.85, 15.198], [-12.204, -7.643, 15.002], [-15.03, -8.543, 14.941], [-10.618, -2.989, 14.742], [-8.706, -4.677, 14.851], [-11.362, -5.416, 14.662], [-14.223, -6.064, 14.841], [-16.898, -6.821, 14.39], [-10.005, -5.006, 17.038], [-12.786, -5.76, 17.045], [-15.644, -6.566, 16.986], [-18.398, -7.3, 16.974], [-11.946, -3.421, 17.053], [-14.827, -4.229, 17.095], [-13.618, -8.089, 17.006], [-16.433, -8.888, 16.951], [-13.41, -3.819, 19.159], [-12.211, -7.714, 19.159], [-15.015, -8.493, 19.159], [-10.606, -3.04, 19.159], [-8.605, -4.598, 19.159], [-11.408, -5.377, 19.159], [-14.212, -6.156, 19.159], [-17.016, -6.935, 19.159], [-10.007, -4.988, 21.264], [-12.81, -5.767, 21.264], [-15.614, -6.546, 21.264], [-18.418, -7.325, 21.264], [-12.008, -3.43, 21.264], [-14.812, -4.209, 21.264], [-13.613, -8.104, 21.264], [-16.416, -8.883, 21.264]]}, "notes_on_the_results": {"warnings": ["The ceramic's top, from which the height is taken, is at its highest B, and 0.29 Å above the bare face's. Of the atoms in its outer 1 Å, 4 of 6 B have risen by 0.14 to 0.33 Å and 3 of 3 Y have sunk by 0.12 to 0.19 Å. The rest have kept their heights within 0.1 Å."]}, "run_times": ["search of a film's placings with PET-MAD (68 atoms): 34 s on 16 vCPUs (Intel Xeon).", "r²SCAN+rVV10 relaxation of a slab, 5 runs (32 to 68 atoms): 44 to 112 s each on 16 vCPUs (AMD EPYC)."]}